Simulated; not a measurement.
{"formula": "Na3VB6O13", "space_group": "P2_12_12_1", "property": "relaxed structure and ground state", "method": {"name": "LAK", "program": "VASP 6.6.1", "in_general": "The crystal is relaxed with density functional theory in VASP, a plane-wave PAW code, using LAK, a meta-GGA functional, with spin. DFT starts from a learned potential's guess (PET-MAD or PET-OMat) where that lies near the starting structure, and from the starting structure too where the guess goes far. A few collinear magnetic orders are tried wherever a moment survives, and the relaxation keeps the starting symmetry unless such an order lowers it. All this is at 0 K, for perfectly ordered crystals, without zero-point energy, spin–orbit coupling, a Hubbard U or long-range dispersion forces. VASP gives the energies, forces and stresses, and our own optimiser moves the atoms and the cell, with the stress corrected for the finite cutoff."}, "values": {"volume_Å3_per_atom": 10.49, "density_g_per_cm3": 2.7, "formation_energy_eV_per_atom": -2.539, "band_gap_eV": 3.89, "least_direct_gap_eV": 3.89, "magnetic_order": "none"}, "structure": {"cell": {"a": 7.631, "b": 10.193, "c": 12.412}, "sites": [["Na", "4a", 0.1348, 0.0037, 0.0194], ["Na", "4a", 0.2298, 0.2902, 0.2651], ["Na", "4a", 0.2407, 0.7288, 0.2625], ["V", "4a", 0.0485, 0.9873, 0.7464], ["B", "4a", 0.0357, 0.6299, 0.0791], ["B", "4a", 0.036, 0.3709, 0.0779], ["B", "4a", 0.0915, 0.0017, 0.2719], ["B", "4a", 0.1932, 0.2739, 0.5062], ["B", "4a", 0.197, 0.7264, 0.5047], ["B", "4a", 0.2296, 0.5017, 0.9424], ["O", "4a", 0.0232, 0.8393, 0.7983], ["O", "4a", 0.0265, 0.1178, 0.309], ["O", "4a", 0.0451, 0.094, 0.8465], ["O", "4a", 0.0325, 0.8849, 0.3117], ["O", "4a", 0.1045, 0.8402, 0.4964], ["O", "4a", 0.1151, 0.5004, 0.0424], ["O", "4a", 0.1121, 0.1568, 0.4907], ["O", "4a", 0.1253, 0.521, 0.844], ["O", "4a", 0.1498, 0.3861, 0.4497], ["O", "4a", 0.1696, 0.7288, 0.0771], ["O", "4a", 0.1733, 0.2738, 0.0807], ["O", "4a", 0.1727, 0.6215, 0.4358], ["O", "4a", 0.2242, 0.0015, 0.1963]], "relaxed_in": "LAK", "starting_structure": "a measured one from the Crystallography Open Database", "before_relaxation": {"space_group": "P2_12_12_1", "cell": {"a": 7.736, "b": 10.188, "c": 12.57}, "sites": [["Na", "4a", 0.1306, 0.0018, 0.0246], ["Na", "4a", 0.2315, 0.2884, 0.2622], ["Na", "4a", 0.236, 0.721, 0.2615], ["V", "4a", 0.0479, 0.9927, 0.7483], ["B", "4a", 0.0315, 0.6298, 0.0751], ["B", "4a", 0.0324, 0.3701, 0.0746], ["B", "4a", 0.096, 0.0005, 0.2776], ["B", "4a", 0.1987, 0.2742, 0.5053], ["B", "4a", 0.1994, 0.726, 0.5051], ["B", "4a", 0.225, 0.5015, 0.9411], ["O", "4a", 0.0269, 0.8519, 0.8116], ["O", "4a", 0.0315, 0.117, 0.3147], ["O", "4a", 0.0365, 0.1083, 0.8386], ["O", "4a", 0.0358, 0.884, 0.3163], ["O", "4a", 0.108, 0.8393, 0.4981], ["O", "4a", 0.11, 0.4998, 0.0392], ["O", "4a", 0.1118, 0.1585, 0.4954], ["O", "4a", 0.124, 0.5103, 0.8428], ["O", "4a", 0.1614, 0.3841, 0.4459], ["O", "4a", 0.1652, 0.7283, 0.0754], ["O", "4a", 0.1669, 0.2728, 0.077], ["O", "4a", 0.1709, 0.6195, 0.4392], ["O", "4a", 0.2247, 0.0007, 0.2017]]}}, "measured": ["The calculation began from the structure of COD 4502270 (Fan et al., Crystal Growth & Design, 2009, doi:10.1021/cg900877h)."], "notes_on_the_results": {"notes": ["Relaxed Na₃VB₆O₁₃: space group P2_12_12_1, 92 atoms in the primitive cell, 10.49 Å³ per atom, 2.70 g/cm³", "Neighbours: Na1 has 8 O at 2.30 to 2.90 Å [1 more O at 3.33 Å]. Na2 has 8 O (6 at 2.34 to 2.56 and 2 at 3.02 to 3.06 Å) [1 more O at 3.24 Å]. Na3 has 8 O at 2.33 to 2.92 Å [1 more O at 3.29 Å]. V has 4 O (2 at 1.65, 1 at 1.77 and 1 at 1.85 Å) [VO₄ tetrahedron, uneven bonds, angles 103 to 119°]. B1, B2 and B6 have 4 O at 1.44 to 1.52 Å. B3, B4 and B5 have 3 O at 1.36 to 1.38 Å. O1 has 1 V at 1.65 Å and 2 Na at 2.34 and 2.39 Å. O2, O4, O9 and O12 have 2 B at 1.36 to 1.47 Å (121 to 124° apart) and 2 Na at 2.33 to 2.69 Å. O3 has 1 V at 1.65 Å and 3 Na (1 at 2.43, 1 at 2.65 and 1 at 3.02 Å). O5 and O7 have 2 B at 1.36 to 1.45 Å (127 to 128° apart) and 1 Na at 2.56 Å. O6 has 3 B at 1.52 Å. O8 and O13 have 1 B at 1.38 to 1.47 Å, 1 V at 1.77 to 1.85 Å (B–O–V 117 to 155°) and 2 Na (1 at 2.30 to 2.43 and 1 at 2.90 to 2.92 Å). O10 and O11 have 2 B at 1.37 to 1.44 Å (121 to 123° apart) and 2 Na (1 at 2.34 to 2.36 and 1 at 2.87 to 2.90 Å). The shortest Na–B distance is 2.87 Å, Na–V 3.22 Å and Na–Na 3.66 Å.", "DFT ends in this structure both from the starting structure and from a learned potential's guess.", "Formation energy: −2.539 eV per atom, from bcc Na (space group Im-3m), bcc V (space group Im-3m, antiferromagnetic in LAK, unlike the real metal), α-rhombohedral B (space group R-3m) and O₂ molecules.", "Magnetism: no moments survive from a start with parallel spins.", "Band gap (LAK): 3.89 eV, direct, at Γ."]}, "run_times": {"this_calculation": ["The learned potential PET-OMat, first guess at the structure, which DFT may not use (92 atoms): 46 s on 4 vCPUs (AMD EPYC).", "VASP, LAK single point, 3 runs (92 atoms): from 30 min (8 k-points, spin-polarised, light settings) to 48 min (24 k-points) on 16 vCPUs (AMD EPYC), summing to 1.9 h.", "The learned potential PET-OMat, finite-difference Hessian to precondition DFT's relaxation, 2 runs (92 atoms): 45 to 50 s each on 4 vCPUs (AMD EPYC).", "VASP, LAK relaxation, 2 runs (92 atoms): 86 min (4 k-points, 9 steps) and 3.8 h (8 k-points, 13 steps) on 16 vCPUs (AMD EPYC).", "VASP, LAK single point with band energies (92 atoms, 12 k-points, bands at 49 k-points): 3.1 h on 16 vCPUs (AMD EPYC).", "Together these used 164 vCPU-hours."]}}